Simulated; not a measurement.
{"formula": "C12H8Ag2N4", "space_group": "C2/c", "property": "surface energy and band edges", "of": {"face": "(0 0 1)", "terminations": ["Ag, with 2 H at 0.29 Å beneath it as cut", "2 H, with CN at 0.59 Å beneath it as cut"]}, "method": {"name": "r²SCAN+rVV10 on a slab", "program": "dft"}, "notes": ["The cut breaks 2.0 Ag–N (2.10 Å) bonds per nm², for the two new faces together.", "The slab's two sides differ, so its energy and stress are their means, and any pair of numbers is in the order of the terminations.", "The slab is bare and stoichiometric. A learned potential (PET-OMat) chose its cut.", "The remaining notes are on the crystal's structure and ground state.", "The gap in r²SCAN+rVV10 is typically 20 to 30% too narrow, by our tests."], "caution": "Some of these results are doubtful; see the notes after them.", "structure": {"cell": {"a": 12.38, "b": 8.219, "c": 11.965, "beta": 121.07}, "sites": [["Ag", "4c", 0.25, 0.25, 0], ["Ag", "4e", 0, 0.6059, 0.25], ["C", "8f", 0.0208, 0.09, 0.4154], ["C", "8f", 0.036, 0.0613, 0.6222], ["C", "8f", 0.0579, 0.1553, 0.5382], ["C", "8f", 0.1142, 0.3162, 0.5733], ["C", "8f", 0.1642, 0.4446, 0.1625], ["C", "8f", 0.1715, 0.4042, 0.5197], ["N", "8f", 0.1114, 0.4146, 0.6655], ["N", "8f", 0.2022, 0.445, 0.0762], ["H", "8f", 0.0354, 0.1613, 0.3481], ["H", "8f", 0.0688, 0.1045, 0.7202], ["H", "8f", 0.1746, 0.3406, 0.2225], ["H", "8f", 0.1938, 0.3688, 0.4471]], "relaxed_in": "r²SCAN+rVV10", "starting_structure": "a measured one from the Crystallography Open Database", "slab": {"atoms": 156, "thickness_A": 30.7, "surface_cell": {"a": 7.43, "b": 7.43, "gamma": 112.8}}}, "values": {"mean_surface_energy_J_per_m2": null, "ionisation_energy_eV": null, "electron_affinity_eV": null}, "ground_state": {"method": "r²SCAN+rVV10", "program": "dft", "energy_above_hull_meV_per_atom": 222, "magnetic_order": "none"}, "notes_on_the_results": {"notes": ["As cut, the slab has an electric field inside, from a polar cut or from charge that passes between its sides, and it wasn't relaxed. Another termination of this face needn't have one. Such a field tilts a slab's levels, and makes its energy depend on its thickness. So its figures are unreliable, and none is given as a value."], "on_the_method": {"known_error": "None applies, since it gives no value."}}, "run_times": {"this_property": ["The learned potential PET-OMat, first guess at the structure, which DFT may not use (52 atoms): 20 s on 4 vCPUs (AMD EPYC).", "The learned potential PET-OMat, screening and relaxations of candidate slabs, 7 runs: from 8 s (at most 128 atoms) to 7.3 min (at most 200 atoms, 5 faces) on 16 vCPUs, summing to 32 min.", "r²SCAN+rVV10 single point, 23 runs: from 6 s (52 atoms, 24 k-points) to 8.4 min (260 atoms, 28 k-points, cell with vacuum) on 16 vCPUs, summing to 44 min.", "r²SCAN+rVV10 relaxation in a fixed cell, 2 runs (4 k-points, cell with vacuum): 1.9 min (208 atoms, 13 steps) and 2.3 min (156 atoms, 16 steps) on 16 vCPUs (AMD EPYC).", "r²SCAN+rVV10 single point with band energies, 3 runs: from 6 s (52 atoms, 18 k-points, bands at 1 k-point) to 1.8 min (208 atoms, 6 k-points, bands at 17 k-points, cell with vacuum) on 16 vCPUs, summing to 2.0 min.", "HSE06 single point with band energies (52 atoms, 18 k-points, bands at 3 k-points): 34 s on 16 vCPUs (AMD EPYC).", "HSE06 single point (156 atoms, 4 k-points, cell with vacuum): 5.3 min on 16 vCPUs (Intel Xeon).", "Together these used 23 vCPU-hours.", "These runs were for 6 cuts of its faces together."]}}